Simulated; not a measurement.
{"formula": "Mg2InPN4", "space_group": "Pmn2_1", "property": "electronic permittivity and Born charges", "method": {"name": "HSE06 perturbation theory, with the ions held, on the structure from r²SCAN", "program": "dft", "known_error": "In our tests of HSE06 on 19 crystals without moments, the electronic permittivity was typically 2% from the measured one, and at worst 35% too low."}, "notes": ["Those differ slightly, which adds to the error of any difference between the runs, and can by itself fail a check.", "The indices and the reflectance, at normal incidence, hold well below the gap and above the vibrations, and the polarisability is by Clausius and Mossotti's relation. A single permittivity is a mean over directions, and the single index and the reflectance follow from the mean electronic permittivity. The principal indices are listed lowest first, and the birefringence is their spread.", "Tensors have x along a and y in the plane of a and b, and a Born tensor is that of the atom at its site's listed position, with a row for each direction of the field. An element's sites are numbered in the structure's order.", "The structure's stability wasn't tested in HSE06.", "The remaining notes are on the crystal's structure and ground state.", "The gap in r²SCAN is typically 20 to 30% too narrow, by our tests."], "caution": "Some of these results are doubtful; see the notes after them.", "structure": {"cell": {"a": 6.433, "b": 5.662, "c": 5.23}, "sites": [["Mg", "4b", 0.2472, 0.169, 0], ["In", "2a", 0, 0.3522, 0.4981], ["P", "2a", 0, 0.676, 0.9925], ["N", "2a", 0, 0.3938, 0.0828], ["N", "2a", 0, 0.6898, 0.6775], ["N", "4b", 0.2078, 0.8188, 0.1046]], "relaxed_in": "r²SCAN", "starting_structure": "a calculated one from the Alexandria database"}, "values": {"electronic_permittivity": 4.51, "refractive_index": 2.12, "principal_refractive_indices": [2.037, 2.134, 2.196], "birefringence": 0.16, "reflectance_below_the_gap": 0.129, "electronic_polarisability_Å3_per_formula_unit": 12.3, "electronic_permittivity_tensor": [[4.82, 0, 0], [0, 4.15, 0], [0, 0, 4.56]], "born_charges_e": [{"site": "Mg", "mean": 1.96, "tensor": [[1.73, 0.07, 0.01], [0.12, 2.15, -0.03], [0.01, 0.15, 2.0]]}, {"site": "In", "mean": 2.89, "tensor": [[3.19, 0, 0], [0, 2.36, 0], [0, 0.26, 3.11]]}, {"site": "P", "mean": 3.32, "tensor": [[3.89, 0, 0], [0, 2.76, 0.28], [0, -0.79, 3.32]]}, {"site": "N1", "mean": -2.49, "tensor": [[-2.06, 0, 0], [0, -2.85, 0.3], [0, 0.6, -2.56]]}, {"site": "N2", "mean": -2.49, "tensor": [[-1.97, 0, 0], [0, -2.02, -0.24], [0, 0.09, -3.48]]}, {"site": "N3", "mean": -2.58, "tensor": [[-3.26, -0.53, -0.42], [-0.34, -2.28, -0.28], [-0.28, -0.1, -2.19]]}]}, "ground_state": {"method": "r²SCAN", "program": "dft", "energy_above_hull_meV_per_atom": 8, "magnetic_order": "none"}, "notes_on_the_results": {"notes": ["The field's k-mesh was a little too coarse. So HSE06's response is corrected by two thirds of the change that r²SCAN shows from that mesh to a converged one, since HSE06's electronic permittivity changed by about that share in our tests. Uncorrected, the mean electronic permittivity is 4.46."]}, "run_times": {"this_property": ["HSE06 single point (16 atoms, 24 k-points): 21 s on 16 vCPUs (AMD EPYC).", "HSE06 DFPT permittivity and Born charges with their ground state (16 atoms, 24 k-points): 7.0 min on 16 vCPUs (AMD EPYC).", "r²SCAN DFPT permittivity and Born charges with their ground state (16 atoms, 24 k-points): 97 s on 4 vCPUs (AMD EPYC).", "r²SCAN DFPT permittivity and Born charges with their ground state (16 atoms, 96 k-points, further k-points of its own for the field's response): 29 s on 16 vCPUs (AMD EPYC).", "Together these used 2.2 vCPU-hours."]}}